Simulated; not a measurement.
{"formula": "Zr2FeIr", "space_group": "Fm-3m", "property": "Mössbauer parameters", "of": {"nucleus": "193Ir"}, "method": {"name": "r²SCAN", "program": "dft", "known_error": "In our tests its isomer shifts missed 7 measured ones by 0.12 mm/s on average, of a range of 2.5, but none was in an alloy."}, "notes": ["The parameters are for atoms at rest. They are calculated with harder PAW data than usual. Velocities are for the γ ray of 73 keV.", "The hyperfine field rests on the calculated magnetic order, leaves out its orbital and dipolar parts, which can be as large, and isn't given as a value. It has hardly been tested at this nucleus, and may be several times off.", "The isomer shift is against Ir metal, from the density at the nucleus by a straight line that is fitted to the measured shifts of 7 sites. So few sites make the known error itself unsure, and five of them are complex ions, which we calculated in salts of our own choice.", "The values leave out spin–orbit coupling.", "The remaining notes are on the crystal's structure and ground state.", "r²SCAN puts the magnetic metals Cr, Fe and Co too low in energy beside many of their compounds, so one that has been made can seem unstable, most of all where that element is among its competing phases.", "r²SCAN can give a metal moments that are too large, or that the real one lacks, and can choose the wrong order."], "values": {"sites": {"Ir": {"isomer_shift_mm_per_s": 2.16, "quadrupole_splitting_mm_per_s": 0, "contact_hyperfine_field_T": null}}}, "structure": {"cell": {"a": 6.511}, "sites": [["Zr", "8c", 0.25, 0.25, 0.25], ["Fe", "4a", 0, 0, 0], ["Ir", "4b", 0.5, 0.5, 0.5]], "relaxed_in": "r²SCAN", "starting_structure": "a calculated one from the Alexandria database"}, "ground_state": {"method": "r²SCAN", "program": "dft", "energy_above_hull_meV_per_atom": 59, "magnetic_order": "ferromagnetic"}, "notes_on_the_results": {"notes": ["At Ir the calculation gives a contact hyperfine field of +115.0 T, counted as positive along the crystal's net spin moment.", "By Löwdin's projections, Ir's d orbitals hold 7.96 electrons. These counts move charge from anions to cations, so they compare only between sites with like neighbours, and to about 0.03 electron."]}, "run_times": {"this_property": ["r²SCAN single point with electric field gradients (4 atoms, 24×24×24 k-mesh, spin-polarised, 800 eV cutoff): 58 s on 16 vCPUs (AMD EPYC).", "r²SCAN single point with electric field gradients (4 atoms, 18×18×18 k-mesh, spin-polarised, 800 eV cutoff): 1.7 min on 4 vCPUs (AMD EPYC).", "r²SCAN single point (4 atoms, 3,456 k-points, spin-polarised): 46 s on 4 vCPUs (AMD EPYC).", "Together these used 25 vCPU-minutes."]}}